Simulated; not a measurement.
{"formula": "MgZr3Rh2", "space_group": "P4mm", "property": "Bader charges", "method": {"name": "r²SCAN, with Bader's analysis of the density", "program": "our DFT code", "known_error": "In our tests on over 100 crystals, our DFT code's and VASP's mean charges of an element differed by 0.01 e in the median, and by about 0.3 e at most, in perchlorates, where our DFT code's match a calculation with all the electrons."}, "notes": ["Sites are numbered by element in the order of the structure's list, and are given only where an element's atoms differ by 0.05 e or more.", "A Bader charge is not an oxidation state: in a salt it's usually smaller, and in an alloy it also counts how the atoms share the space.", "Our own script averages the atoms' charges, and gives any maximum of the density on a bond between two like atoms of a non-metal or metalloid to those atoms.", "Electrons between the atoms, as in an electride, count as an atom's unless the density has a maximum there.", "The remaining notes are on the crystal's structure and ground state.", "r²SCAN can give a metal moments that are too large, or that the real one lacks, and can choose the wrong order."], "caution": "The crystal's structure or ground state is in some doubt; see the notes after the results.", "values": {"mean_charges_e": {"Mg": 1.47, "Zr": 0.76, "Rh": -1.88}, "charges_of_unlike_sites_e": {"Zr1": 1.03, "Zr2": 0.69, "Zr3": 0.56, "Rh1": -1.77, "Rh2": -1.99}, "mean_basin_volumes_Å3": {"Mg": 6.5, "Zr": 18.6, "Rh": 25.4}}, "structure": {"cell": {"a": 3.272, "c": 10.574}, "sites": [["Mg", "1a", 0, 0, 0], ["Zr", "1a", 0, 0, 0.2897], ["Zr", "1b", 0.5, 0.5, 0.4849], ["Zr", "1b", 0.5, 0.5, 0.7955], ["Rh", "1a", 0, 0, 0.6417], ["Rh", "1b", 0.5, 0.5, 0.1475]], "relaxed_in": "r²SCAN", "starting_structure": "a calculated one from the Open Quantum Materials Database"}, "ground_state": {"method": "r²SCAN", "program": "our DFT code", "energy_above_hull_meV_per_atom": 75, "magnetic_order": "ferromagnetic", "kind_of_order_is_decided_in_this_method": false}, "notes_on_the_results": {"notes": ["The remaining notes are on the crystal's structure and ground state.", "The magnetic order is undecided, since the lowest states are too close to rank with confidence."]}, "run_times": {"this_property": ["Our DFT code, r²SCAN single point with Bader charges (6 atoms, 968 k-points, spin-polarised): 2.0 min on 4 vCPUs (AMD EPYC)."]}}